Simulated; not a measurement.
{"formula": "KLi2As", "space_group": "Pmmn", "property": "vacancy", "of": {"defect": "Li vacancy", "charge": 0}, "method": {"name": "r²SCAN supercell, relaxed in a fixed cell", "program": "dft", "known_error": "In 25 pure metals the vacancy's energy was 0.3 eV from the measured one on average and up to 1.1 eV off, and five vacancies other than O's in compounds with a gap were 0.2 to 1.1 eV too low; no alloy or metallic compound was checked, and of magnetic compounds only two oxides, whose O vacancies were 0.3 and 0.9 eV too high."}, "notes": ["It is in a supercell of 64 atoms that repeats every 12.5 Å.", "In the compound the chemical potential of Li is at most its element's, and wherever it is lower, the vacancy costs less by as much.", "This functional tends to spread holes that may really be localised, with a distortion and a deep level, and no starting structure was made to localise a single one.", "Only the neutral defect was calculated, though in a crystal with a gap a charged one may cost less.", "The remaining notes are on the crystal's structure and ground state.", "The gap in r²SCAN is typically 20 to 30% too narrow, by our tests."], "caution": "Some of these results are doubtful; see the notes after them.", "structure": {"origin_choice": 2, "cell": {"a": 4.444, "b": 6.676, "c": 6.271}, "sites": [["K", "2a", 0.25, 0.25, 0.0989], ["Li", "4e", 0.25, 0.0546, 0.596], ["As", "2b", 0.25, 0.75, 0.3385]], "relaxed_in": "r²SCAN", "starting_structure": "a calculated one from the Materials Project"}, "values": {"formation_energy_with_its_atom_put_in_its_element_eV": 1.63, "the_same_with_no_atom_moved_eV": 2.05, "element_as": "bcc Li (space group Im-3m)", "change_of_net_moment_muB": null}, "ground_state": {"method": "r²SCAN", "program": "dft", "energy_above_hull_meV_per_atom": 0, "magnetic_order": "none"}, "notes_on_the_results": {"notes": ["Relaxing moves the nearest atoms: 3 As by 0.17 Å outwards; 3 Li by 0.37 Å inwards on average. The distances that shorten by 0.4 Å or more, to under 3.6 Å, are 2 Li–Li from 4.19 to 3.59 Å.", "It has no moment in this cell, where both spins share an odd number of electrons equally, though a lone vacancy would have at least one unpaired. The crystal's gap in r²SCAN is 1.20 eV, and the vacancy leaves 1.0 holes in the valence band or near it. Electrons or holes crowd the band of so small a cell, and an estimate of that, 0.07 eV, has been taken off the energy.", "A learned potential (PET-OMat) gave DFT its first guess, and found no other low minimum by pushing the atoms around this vacancy. From the undistorted crystal, DFT reached the same energy."]}, "run_times": {"this_property": ["The learned potential PET-OMat, relaxations of a supercell with a vacancy (63 atoms, 1 defect position): 42 s on 16 vCPUs (AMD EPYC).", "r²SCAN relaxation in a fixed cell, 3 runs (4 k-points): from 16 s (63 atoms, 3 steps) to 24 s (63 atoms, 5 steps) on 16 vCPUs (AMD EPYC), summing to 58 s.", "r²SCAN single point, 5 runs (63 atoms): from 17 s (4 k-points, spin-polarised) to 27 s (16 k-points) on 16 vCPUs (AMD EPYC), summing to 1.9 min.", "r²SCAN single point, 3 runs: from 6 s (8 atoms, 32 k-points) to 44 s (63 atoms, 4 k-points) on 4 vCPUs (AMD EPYC), summing to 57 s.", "Together these used 61 vCPU-minutes.", "Its runs, timed or not, include those on the perfect crystal, but not any shared ones behind its element's energy."]}}